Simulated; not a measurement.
{"formula": "Na3VCl6", "space_group": "C2", "property": "effective masses", "method": {"name": "r²SCAN+U+rVV10 without spin–orbit coupling or phonons, as the bare bands' conductivity masses, averaged over each edge's carriers at 300 K", "program": "The DFT code and BoltzTraP2 26.3.1"}, "notes": ["A carrier's mass is the harmonic mean over directions.", "The distance to the next band is the least at one k-point, among the states within 0.1 eV of the edge.", "A density-of-states mass is that of one band with both spins which would hold as many carriers.", "The moments are held in their order, which a real crystal may have lost at 300 K. Another order, even of nearly the same energy, can halve or double a heavy mass.", "These masses can depend strongly on the U, and with the same U two codes differed by a quarter in one of our tests. Real carriers in such a crystal may hop as small polarons, which are left out.", "Coordinates of k are in the reciprocal axes of the conventional cell.", "The remaining notes are on the crystal's structure and ground state.", "In our tests on five chlorides and bromides, the gap in r²SCAN with a U was up to 1.5 eV too narrow.", "r²SCAN+U+rVV10 can choose the wrong magnetic order, or give one to a crystal that really has none."], "caution": "Some of these results are doubtful; see the notes after them.", "values": {"electron_mass_mₑ": 12, "electron_masses_by_direction_mₑ": {"at 2° from [10−1]": 9.8, "along b": 12, "along [101]": 15}, "electron_density_of_states_mass_mₑ": 4.8, "effective_density_of_conduction_states_at_300_K_per_cm3": 2.7e+20, "conduction_bottom_at": "Γ", "distance_to_the_next_conduction_band_of_its_spin_eV": 1.43, "distance_to_the_conduction_bottom_of_the_other_spin_eV": 1.23, "hole_mass_mₑ": 6.5, "hole_masses_by_direction_mₑ": {"along b": 4.8, "at 10° from a": 5.2, "at 10° from the normal to the ab plane": 17}, "hole_density_of_states_mass_mₑ": 4.8, "effective_density_of_valence_states_at_300_K_per_cm3": 2.6e+20, "valence_top_at": "zone-boundary point k = (0, 1, 0)", "distance_to_the_next_valence_band_of_its_spin_eV": 0.04, "distance_to_the_valence_top_of_the_other_spin_eV": 0.94}, "structure": {"cell": {"a": 6.736, "b": 11.388, "c": 6.604, "beta": 110.66}, "sites": [["Na", "2a", 0, 0, 0], ["Na", "2a", 0, 0.3279, 0], ["Na", "2b", 0, 0.8422, 0.5], ["V", "2a", 0, 0.6613, 0], ["Cl", "4c", 0.2232, 0.8103, 0.2266], ["Cl", "4c", 0.2131, 0.6633, 0.7753], ["Cl", "4c", 0.2281, 0.512, 0.2268]], "relaxed_in": "r²SCAN+U+rVV10 (U = 1 eV on V)", "starting_structure": "a calculated one, made by putting other elements into a structure from the Materials Project or the Crystallography Open Database and relaxing it with the learned potential PET-OMat"}, "ground_state": {"method": "r²SCAN+U+rVV10", "program": "dft", "energy_above_hull_meV_per_atom": 20, "magnetic_order": "ferromagnetic", "kind_of_order_is_decided_in_this_method": false}, "notes_on_the_results": {"notes": ["The gap of these bands, 1.54 eV, is well under HSE06's, 3.01, but HSE06 can overstate the gaps of such compounds, so either may be the nearer.", "The remaining notes are on the crystal's structure and ground state.", "Another structure of this formula, one built by analogy in space group P-31c, lies 13 meV per atom below the crystal.", "The magnetic order is undecided, since the lowest states are too close to rank with confidence.", "The gap depends on the order: in r²SCAN+U+rVV10 and on the same k-points, another state, with opposed spins and no net moment, has a gap that is 0.16 eV wider."], "on_the_method": {"known_error": "We have no test on magnets or on bands as narrow as its electrons' and holes', whose masses depend strongly on the functional and the U, and whose real carriers often hop as small polarons."}}, "run_times": {"this_property": ["r²SCAN+U+rVV10 single point with band energies, 5 runs (10 atoms, 192 k-points, spin-polarised): from 27 s (bands at 46 k-points) to 80 s (bands at 320 k-points) on 16 vCPUs, summing to 4.3 min.", "BoltzTraP2, band interpolation and Boltzmann transport (10 atoms, 3 bands, 385 irreducible k-points): 4 s on 4 vCPUs (AMD EPYC).", "Together these used 69 vCPU-minutes."]}}